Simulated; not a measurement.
{"formula": "Ba2Ni2Rh", "space_group": "R-3m", "property": "orbital make-up of the electronic states", "method": {"name": "r²SCAN+rVV10, with Löwdin's projections of the states", "program": "our DFT code", "known_error": "In our tests on 61 crystals, our DFT code and VASP agreed within 0.05 eV on a centre and 1 point on a share nine times in ten, but another choice of orbitals often changes a share by 10 to 60% of itself, and typically moves a centre by 0.1 eV, or by 0.3 for an early metal's d and 0.7 for a metal's p."}, "notes": ["Our DFT code projects the states on free atoms' orbitals, made orthogonal by Löwdin's method, and our own script averages over energy, so counts and shares are approximate.", "A shell's centre is the mean energy of the middle 80% of its filled states, over all its element's atoms, and its marks are the means around their 10% and 90% points. Its count includes its share of the bonds, so a formally empty shell has one too.", "Energies are from the Fermi level, and states are counted down to −12 eV, or −17 for Ba 5p. A shell may have gaps between its marks, so its centre is a mean and needn't be a level. Weight in a distant band can pull a mark far out, and the centre too.", "Densities of states are of both spins, and are converged to about 5%, except beside narrow peaks and in dips. Those at the Fermi level are averaged over about 0.1 eV, so beside a steep edge they take in its tail.", "The rest of the states lies in shells that aren't named, such as most elements' outer s, or in no orbital, as between the atoms. Most metals' empty p shells aren't projected on, so their neighbours' counts and shares take in part of that weight.", "The empty d shell of Ba is projected on for the shares, and not for the counts.", "The d shell of Ba is wide enough to take in part of the neighbours' states, so its weight at the Fermi level can be too high.", "These states are calculated without spin–orbit coupling, which would split Ba 5p."], "caution": "The crystal's structure or ground state is in some doubt; see the notes after the results.", "structure": {"cell": {"a": 4.243, "c": 27.148}, "sites": [["Ba", "6c", 0, 0, 0.4233], ["Ni", "6c", 0, 0, 0.3218], ["Rh", "3a", 0, 0, 0]], "relaxed_in": "r²SCAN+rVV10", "starting_structure": "a calculated one from the Alexandria database"}, "values": {"filled_shells": {"Ba 5p": {"electrons_per_atom": 6.0, "centre_eV": -14.13, "lower_mark_eV": -14.4, "upper_mark_eV": -13.9}, "Ni 3d": {"electrons_per_atom": 8.9, "centre_eV": -1.76, "lower_mark_eV": -3.4, "upper_mark_eV": -0.6}, "Rh 4d": {"electrons_per_atom": 8.6, "centre_eV": -2.52, "lower_mark_eV": -4.3, "upper_mark_eV": -0.6}}, "states_at_the_fermi_level_per_eV_per_atom": 0.51, "mean_states_per_eV_per_atom_in_ranges_from_the_fermi_level": {"−1.5 to 0 eV": 1.5, "−0.3 to 0 eV": 0.47, "0 to 0.3 eV": 0.89, "0 to 1.5 eV": 0.93}, "shares_at_the_fermi_level_percent": {"Ni 3d": 35, "Ba 5d": 24, "Rh 4d": 19, "the rest": 22}, "states_at_the_fermi_level_per_eV_per_atom_of_its_element": {"Ba 5d": 0.31, "Ni 3d": 0.44, "Rh 4d": 0.47}}, "ground_state": {"method": "r²SCAN+rVV10", "program": "our DFT code", "energy_above_hull_meV_per_atom": 18, "magnetic_order": "ferromagnetic", "kind_of_order_is_decided_in_this_method": false}, "notes_on_the_results": {"notes": ["Within 1.5 eV of the Fermi level the density of states, per eV and atom and averaged over about 0.1 eV, is highest (2.55) at the lower end of that range. Within 1.5 eV of the Fermi level it is lowest (0.46) at −0.15 eV.", "The remaining notes are on the crystal's structure and ground state.", "The magnetic order is undecided, since no order with opposed spins was tried. DFT often gives a metal weak moments that the real one lacks, so this one's may not be real."]}, "run_times": {"this_property": ["Our DFT code, r²SCAN+rVV10 single point with density of states, 2 runs (5 atoms, 10×10×10 k-mesh, 18×18×18 k-mesh for the density of states, spin-polarised): 55 to 77 s each on 16 vCPUs (AMD EPYC).", "Of these, the runs added for the analysis of the shells (methods run: r²SCAN+rVV10) used 15 vCPU-minutes.", "Of these, the runs added for the analysis of the Fermi level (methods run: r²SCAN+rVV10) used 21 vCPU-minutes.", "A calculation may also rest on runs that weren't added for it."]}}